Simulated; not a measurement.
{"title": "HF replacing H on (*C)₃CH, with H₂O as the proton's relay, on diamond(111), with one H on each top C atom", "sort": "exchange of an end group", "process": "chemical etching, by neutral molecules or atoms in a vacuum, with no ions, light or solvent", "equation": "(*C)₃CH + HF(g) + H₂O(g) → (*C)₃CF + H₂(g) + H₂O(g)", "notation": "A star marks an atom that is bound to the rest of the solid, a dot a dangling bond, and (g) one molecule or atom in the gas.", "surface": "diamond(111), with one H on each top C atom.", "molecules": ["HF, hydrogen fluoride", "H₂O, water"], "series": [{"series": "A molecule breaks one of a surface atom's bonds (the proton's relay: H₂O; the surface: diamond(111), with one H on each top C atom; the site: 1; the bond: to H; the atom's end groups: H; the atom's bonds to the solid: 3)", "what_changes": "the etchant", "here": "HF"}, {"series": "A molecule breaks one of a surface atom's bonds (the etchant: HF; the surface: diamond(111), with one H on each top C atom; the site: 1; the bond: to H; the atom's end groups: H; the atom's bonds to the solid: 3)", "what_changes": "the proton's relay", "here": "H₂O"}, {"series": "A molecule breaks one of a surface atom's bonds (the etchant: HF; the proton's relay: H₂O; the atom's end groups: H; the atom's bonds to the solid: 3; the kind of bond: an end group's)", "what_changes": "the surface and its site", "here": "diamond(111), with one H on each top C atom; site 1; (*C)₃CH; bond to H"}], "method": {"slab": "The slab was cut from the bulk crystal, with 3 bilayers and an H-capped back. The lowest bilayer and its H are held. For this record DFT relaxed all but the 48 held atoms of the slab's 128 (C₉₆H₃₂), in a periodic cell of 10.06 by 10.06 Å at 120° (0.88 nm²) that is 25 Å high. The cell's sides and the held atoms' places were set beforehand, with our DFT code, another plane-wave PAW code.", "dft": "Plane-wave PAW DFT in VASP 6.6.1, with a cutoff of 500 eV, a 2×2 mesh of k-points shifted from Γ by 0.5 and 0.5 of a step, Gaussian smearing of 0.01 eV and a dipole correction. Each gas is one molecule in a box, at the same cutoff. The PAW datasets are VASP's C_GW_new, F_GW_new, H_GW and O_GW_new, whose projectors are applied in real space on slabs. Structures were converged on r²SCAN+rVV10's own forces, to 0.03 eV/Å unless a doubt says otherwise, by our optimiser, in which a learned potential only chooses the next point. Each energy is then a single point from a fresh start, with its total moment held at a whole number. Where a closed shell on a slab had orbitals that polarise easily, or a narrow gap, a start with opposed moments was tried too, and a triplet if that won, if the gap was narrow or, in r²SCAN+rVV10, if one atom had filled and empty levels close together. A molecule with a small gap was tried at other total moments. Other methods began from r²SCAN+rVV10's moments, and on a slab kept an open shell's total. The lowest state is given, and that search can miss a lower one. The values in HSE06-D3(BJ), rev-vdW-DF2 and RPBE are such single points on r²SCAN+rVV10's structures, and not those methods' own minima or saddles. RPBE has no dispersion term, so can put a state that dispersion binds, as it does a large adsorbed molecule, far too high. Short launches in RPBE start each run, seed its spins, and print the charges of r²SCAN+rVV10's orbitals, which they then hold still. Their energies and forces, of which VASP can warn, aren't used. HSE06's exact exchange is on VASP's coarser grid (PRECFOCK = Fast), which by an estimate puts about 1% of such cases off by 0.02 to 0.05 eV, or over 10% of a small value.", "search": "Paths were searched with the potential PET-MAD (PET-MAD-S 1.6, learned from r²SCAN without spin), with D3(BJ) added. From 1 choice of reacting atoms it relaxed 312 poses with the bonds half made, tried to climb from 31 of them to saddles, and drove the bonds from 30 other starts, and found 16 paths, repeats included. 2 of the lowest paths were then tried in DFT. A path, or another reaction altogether, may exist. Beside those counts, a second search from 35 new starts, with another learned potential, offered DFT no further path. The lowest product was also sought by a second search, from new starts.", "zero_point_terms": "They are harmonic, from the vibrations of 10 atoms at and around the reacting bonds, with all the others held. DFT's are from central differences of 0.03 Å, which soften the turning of an X–H, so that a free H₂'s or HF's reads up to about 200i cm⁻¹. "}, "known_errors": ["Where 17 saddles from the same search were set against experiments, mostly for small molecules on silicon and metals, r²SCAN+rVV10's energy from the gas was off by 0.38 eV on average (70% of their mean size), and too low in 16. Against seven measured activation energies of eliminations from silanes, halodisilanes and germanes in the gas, r²SCAN+rVV10 with zero-point terms was off by 0.18 eV on average (8%), and missed our mark on the changes between like reactions (0.28 eV off, or about 100% of their mean size). On those molecules ωB97M-V (7%) and CCSD(T) (5%) met our marks. The highest step of one atom's removal didn't predict the measured activation energies of eight whole etches of Si and SiO₂, and missed our mark. Three of those, all by halogens or their atoms, had a stage for which no path to a stable product was found, and the other five were off by 0.8 eV on average (about 80%). These checks, and any counts of repeated searches, are from calculations in our DFT code, another code. The quickest 26 of 28 steps that were searched afresh in both codes had the same sort of outcome, though in one a search found only a part of the path. Their r²SCAN+rVV10 barriers and other energies differed by a mean 0.018 eV (under 2%), and by at most 0.05 eV but for two reaction energies (0.13 and 0.28 eV), whose searches probably found different products. The other 2 weren't compared.", "In a random 44 steps with a whole barrier, a harder search from another seed moved that by a mean 0.04 eV (3%), and lowered no highest saddle by over 0.05 eV, but in two it found only a barrier 0.3 or 0.5 eV (5 or 48%) higher. Of eight with a partial or stray path, it lowered one by 1.05 eV (75% of those barriers' mean). Of 11 with no barrier, it gave a saddle in one. ", "Energies are electronic ones, extrapolated to no smearing, with no zero-point, thermal or entropy terms and no spin–orbit coupling. They hold for this slab and coverage, and the slab's size wasn't varied for this case."], "reacting_bonds": {"mechanism_searched": "The reacting C atom gains F, and the H atom from which it parts gains H. The proton goes by way of H₂O, which takes it and gives up one of its own.", "where_the_product's_search_began": "by a relay", "bonds_to_form": ["C81–F129", "O131–H130", "H113–H132"], "bonds_to_break": ["F129–H130", "O131–H132", "C81–H113"]}, "outcome": "No path for this step was found, so the barrier is unknown. The search ended thus: “It reacted in another way first.” The product is the lowest that a separate search with the potential found, relaxed by DFT.", "values": [{"quantity": "barrier", "definition": "No path was found.", "eV": null}, {"quantity": "adsorption energy", "definition": "The energy of the adsorbed complex less that of the reactants apart. It's negative where the gas binds, before it reacts. Only places near the reacting sites were searched.", "eV": {"r²SCAN+rVV10": -0.7, "HSE06-D3(BJ)": -0.63, "rev-vdW-DF2": -0.63, "RPBE": -0.25}, "agreement": "The slab's 3 methods with dispersion agree on the sign, and span 0.07 eV, or 10% of r²SCAN+rVV10's value. RPBE, without dispersion, has the same sign as r²SCAN+rVV10.", "zero_point_term_to_add_eV": {"r²SCAN+rVV10": 0.13}}, {"quantity": "reaction energy", "definition": "The energy of the products apart less that of the reactants apart. It's negative where the step releases energy.", "eV": {"r²SCAN+rVV10": 0.61, "HSE06-D3(BJ)": 0.82, "rev-vdW-DF2": 0.61, "RPBE": 0.84}, "agreement": "The slab's 3 methods with dispersion agree on the sign, and span 0.21 eV, or 34% of r²SCAN+rVV10's value. RPBE, without dispersion, has the same sign as r²SCAN+rVV10.", "zero_point_term_to_add_eV": {"r²SCAN+rVV10": -0.22}}], "states": {"about": "All of these are r²SCAN+rVV10's, unless a key names another method. An atom's number is its place in the cell, and a bonded neighbour is any atom within about 1.3 times the sum of the covalent radii, which at a saddle can be a mere contact. Energies count from the surface before the step, with any arriving gas far away. Stiff vibrations are the harmonic ones above 1300 cm⁻¹, of the atoms around the reacting bonds alone. A slab's gap and edges are those of the whole thin slab at its k-points, surface states and underside included, so they aren't the material's own. Those points omit Γ, so they can overstate even the slab's gap, and serve only to compare states. Where a molecule has no bound empty level, its LUMO is a state of its box. The dipole is the whole cell's, and is positive where its positive end is on top. Bader's charges are from VASP's smooth valence density, in basins that critic2 found, and in tests lay up to 0.23 e from those of our DFT code (about 6% of Si's, and 10% of H's). ", "in_order": [{"state": "the surface before the step", "is": "a minimum", "lengths_Å": {"C81–H113": 1.11}, "stiff_vibrations_per_cm": [1313, 1313, 2926], "bonded_neighbours_Å": {"C81": "H113 1.11, C65 1.53, C80 1.53, C77 1.53", "H113": "C81 1.11"}, "bader_charges_e": {"C81": 0.0, "H113": -0.02}, "gap_eV": {"r²SCAN+rVV10": 3.38, "HSE06-D3(BJ)": 3.73}, "band_edges_from_the_vacuum_eV": {"r²SCAN+rVV10": {"highest_filled": -3.98, "lowest_empty": -0.61}, "HSE06-D3(BJ)": {"highest_filled": -4.41, "lowest_empty": -0.68}}, "dipole_e_Å": -0.03}, {"state": "the first arriving gas", "is": "a molecule of HF", "lengths_Å": {"F129–H130": 0.92}, "stiff_vibrations_per_cm": [4055], "bonded_neighbours_Å": {"F129": "H130 0.92", "H130": "F129 0.92"}, "bader_charges_e": {"F129": -0.77, "H130": 0.77}, "homo_lumo_gap_eV": {"r²SCAN+rVV10": 9.72, "HSE06-D3(BJ)": 10.73}}, {"state": "the second arriving gas", "is": "a molecule of H₂O", "lengths_Å": {"O131–H132": 0.96}, "stiff_vibrations_per_cm": [1629, 3778, 3882], "bonded_neighbours_Å": {"O131": "H132 0.96, H133 0.96", "H132": "O131 0.96"}, "bader_charges_e": {"O131": -1.25, "H132": 0.62}, "homo_lumo_gap_eV": {"r²SCAN+rVV10": 7.19, "HSE06-D3(BJ)": 7.95}}, {"state": "the adsorbed complex", "is": "a minimum off the path, the lowest that was found with the gas whole, which may lie at another site", "energy_eV": -0.7, "lengths_Å": {"O131–H130": 1.63, "F129–H130": 0.95, "O131–H132": 0.97, "H132–H128": 1.94, "H132–H113": 2.12}, "stiff_vibrations_per_cm": [1304, 1315, 1615, 2953, 3396, 3700, 3831], "bonded_neighbours_Å": {"H113": "C81 1.10", "H128": "C96 1.11", "F129": "H130 0.95", "H130": "F129 0.95", "O131": "H133 0.96, H132 0.97", "H132": "O131 0.97"}, "bader_charges_e": {"H113": -0.02, "H128": -0.07, "F129": -0.82, "H130": 0.77, "O131": -1.26, "H132": 0.64, "sum over the atoms from the gas": -0.04}, "gap_eV": {"r²SCAN+rVV10": 3.12, "HSE06-D3(BJ)": 3.5}, "dipole_e_Å": -0.09}, {"state": "the surface after the step", "is": "a minimum", "lengths_Å": {"C81–F129": 1.43}, "bonded_neighbours_Å": {"C81": "F129 1.43, C65 1.53, C80 1.53, C77 1.53", "F129": "C81 1.43"}, "bader_charges_e": {"C81": 0.49, "F129": -0.67}, "gap_eV": {"r²SCAN+rVV10": 3.44, "HSE06-D3(BJ)": 3.82}, "band_edges_from_the_vacuum_eV": {"r²SCAN+rVV10": {"highest_filled": -4.3, "lowest_empty": -0.87}, "HSE06-D3(BJ)": {"highest_filled": -4.75, "lowest_empty": -0.92}}, "dipole_e_Å": -0.19}, {"state": "the first leaving gas", "is": "a molecule of H₂", "lengths_Å": {"H113–H132": 0.74}, "stiff_vibrations_per_cm": [4389], "bonded_neighbours_Å": {"H113": "H132 0.74", "H132": "H113 0.74"}, "bader_charges_e": {"H113": 0.0, "H132": 0.0}, "homo_lumo_gap_eV": {"r²SCAN+rVV10": 10.86, "HSE06-D3(BJ)": 11.46}}, {"state": "the second leaving gas", "is": "a molecule of H₂O", "lengths_Å": {"O131–H130": 0.96}, "stiff_vibrations_per_cm": [1637, 3781, 3885], "bonded_neighbours_Å": {"H130": "O131 0.96", "O131": "H130 0.96, H133 0.96"}, "bader_charges_e": {"H130": 0.62, "O131": -1.24}, "homo_lumo_gap_eV": {"r²SCAN+rVV10": 7.2, "HSE06-D3(BJ)": 7.96}}]}, "structures": {"about": "Positions in Å of the reacting groups and the atoms that hold them, with the vacuum along +z. The minima and saddles are r²SCAN+rVV10's. The slab is periodic in its plane, so two bonded atoms may be printed a cell apart.", "the surface before the step": "C65 2.52 5.81 11.22; C77 0.00 5.81 11.22; C80 1.26 3.63 11.22; C81 1.26 5.08 11.70; H113 1.26 5.08 12.81", "the surface after the step": "C65 2.52 5.81 11.22; C77 0.00 5.81 11.22; C80 1.26 3.63 11.22; C81 1.26 5.08 11.68; F129 1.26 5.08 13.11"}, "run_times": ["search for the step's paths with the learned potential PET-MAD and D3(BJ), 2 runs (133 atoms): 5,941 to 8,650 s each on 16 vCPUs (AMD EPYC).", "starts for a second search with the learned potential PET-MAD and D3(BJ), 2 runs (133 atoms): 414 to 492 s each on 8 vCPUs (AMD EPYC).", "searches for saddles and their ends with a learned potential, and not DFT, 2 runs (133 atoms): 84 to 269 s each on one shared H100.", "r²SCAN+rVV10 relaxation in VASP, with the learned potential PET-MAD choosing the steps, 15 runs (128 to 133 atoms): 262 to 2,636 s each on 32 vCPUs (AMD EPYC, Intel Xeon).", "r²SCAN+rVV10 single point in VASP, after a rough start in RPBE, 15 runs (128 to 133 atoms): 210 to 489 s each on 32 vCPUs (AMD EPYC, Intel Xeon).", "r²SCAN+rVV10 relaxation of a molecule in VASP, with the learned potential PET-MAD choosing the steps, 4 runs (2 to 3 atoms): 64 to 112 s each on 8 vCPUs (AMD EPYC, Intel Xeon).", "r²SCAN+rVV10 single point of a molecule in VASP, after a rough start in RPBE, 4 runs (2 to 3 atoms): 77 to 94 s each on 8 vCPUs (AMD EPYC, Intel Xeon).", "r²SCAN+rVV10 search for saddles and their ends in VASP, with the learned potential PET-MAD choosing the steps, 2 runs (133 atoms): 12,881 to 19,763 s each on 32 vCPUs (AMD EPYC, Intel Xeon).", "search for the lowest product with the learned potential PET-MAD and D3(BJ), 2 runs (130 to 133 atoms): 147 to 191 s each on 16 vCPUs (AMD EPYC, Intel Xeon).", "first guesses at the step's saddles with the learned potential PET-MAD and D3(BJ) (130 atoms): 330 s on 16 vCPUs (AMD EPYC).", "relaxations with a learned potential, and not DFT (128 atoms): 14 s on one shared H100.", "checks of the proposed structures with the learned potential PET-MAD and D3(BJ) (130 atoms): 40 s on 8 vCPUs (AMD EPYC).", "rev-vdW-DF2 single point of a molecule in VASP, after a rough start in RPBE, 4 runs (2 to 3 atoms): 30 to 38 s each on 8 vCPUs (AMD EPYC, Intel Xeon).", "RPBE single point of a molecule in VASP, after a rough start in RPBE, 4 runs (2 to 3 atoms): 16 to 20 s each on 8 vCPUs (AMD EPYC, Intel Xeon).", "HSE06-D3(BJ) single point of a molecule in VASP, after a rough start in RPBE, 4 runs (2 to 3 atoms): 22 to 30 s each on 8 vCPUs (AMD EPYC, Intel Xeon).", "rev-vdW-DF2 single point in VASP, after a rough start in RPBE, 6 runs (128 to 133 atoms): 191 to 392 s each on 16 vCPUs (AMD EPYC, Intel Xeon).", "RPBE single point in VASP, after a rough start in RPBE, 6 runs (128 to 133 atoms): 186 to 338 s each on 16 vCPUs (AMD EPYC, Intel Xeon).", "HSE06-D3(BJ) single point in VASP, after a rough start in RPBE, 6 runs (128 to 133 atoms): 875 to 1,642 s each on 32 vCPUs (AMD EPYC, Intel Xeon).", "r²SCAN+rVV10 force constants by finite differences in VASP, 6 runs (128 to 133 atoms): 2,433 to 16,364 s each on 32 vCPUs (AMD EPYC, Intel Xeon).", "r²SCAN+rVV10 force constants by finite differences in VASP, 4 runs (2 to 3 atoms): 220 to 434 s each on 8 vCPUs (AMD EPYC, Intel Xeon)."]}